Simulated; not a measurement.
{"formula": "ZrIn", "space_group": "I4_1/amd", "property": "Bader charges", "method": {"name": "r²SCAN, with Bader's analysis of the density", "program": "our DFT code", "known_error": "In our tests on over 100 crystals, our DFT code's and VASP's mean charges of an element differed by 0.01 e in the median, and by about 0.3 e at most, in perchlorates, where our DFT code's match a calculation with all the electrons."}, "notes": ["A Bader charge is not an oxidation state: in a salt it's usually smaller, and in an alloy it also counts how the atoms share the space.", "Our own script averages the atoms' charges, and gives any maximum of the density on a bond between two like atoms of a non-metal or metalloid to those atoms.", "Electrons between the atoms, as in an electride, count as an atom's unless the density has a maximum there."], "caution": "The crystal's structure or ground state is in some doubt; see the notes after the results.", "values": {"mean_charges_e": {"Zr": 0.98, "In": -0.98}, "mean_basin_volumes_Å3": {"Zr": 18.4, "In": 26.5}}, "structure": {"origin_choice": 2, "cell": {"a": 4.256, "c": 9.925}, "sites": [["Zr", "4a", 0, 0.75, 0.125], ["In", "4b", 0, 0.25, 0.375]], "relaxed_in": "r²SCAN", "starting_structure": "a calculated one from the Alexandria database"}, "ground_state": {"method": "r²SCAN", "program": "our DFT code", "energy_above_hull_meV_per_atom": 43, "magnetic_order": "none"}, "notes_on_the_results": {"notes": ["The remaining notes are on the crystal's structure and ground state.", "The crystal lies 43 meV per atom above another structure of this formula, one from the Materials Project in space group P4/mmm."]}, "run_times": {"this_property": ["Our DFT code, r²SCAN single point with Bader charges (4 atoms, 3,087 k-points): 16 s on 4 vCPUs (AMD EPYC)."]}}